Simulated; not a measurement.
{"formula": "Y2HfS5", "space_group": "Pnma", "property": "lattice thermal conductivity", "of": {"temperature_K": 300}, "method": {"name": "the phonons' Boltzmann equation with three-phonon, four-phonon and isotope scattering, and wave-like tunnelling between branches, on forces from r²SCAN", "program": "The DFT code, phono3py 4.13 and FourPhonon 1.3, with our own scripts for the force constants", "known_error": "In our test of r²SCAN near 300 K on 44 crystals that are bonded in three dimensions, it lay typically 13% above single crystals' measured values and 50% above polycrystals', and one in ten was off by a factor of 2."}, "notes": ["The conductivity is a mean over directions, for the perfect lattice as it is at 0 K, whether or not that survives to this temperature.", "The force constants were fitted to the forces in 46 randomly displaced supercells, with Born charges found by perturbation theory with r²SCAN.", "The strongest bonds set the cubic forces' share, which says little of a loosely held atom.", "The carriers' medians are weighted by the heat that each mode carries, and that of the free path needn't be the product of the other two. These medians follow whichever modes still carry the heat, so more scattering can raise them.", "Branches are counted from the lowest at each wavevector.", "The phonons' mesh has 245 wavevectors, and a listed mode's share of the heat is that of all its equivalent wavevectors together. The modes nearest Γ also stand for the longer waves that the mesh misses, so their shares, and those of the lowest frequencies, depend on the mesh.", "Tunnelling between branches is in the conductivity, and is left out of the shares of the heat and of the medians.", "An element's sites are numbered in the order in which the structure lists them.", "Wavevectors q are in the reciprocal axes of the conventional cell.", "The values leave out spin–orbit coupling.", "The remaining notes are on the crystal's structure and ground state.", "The gap in r²SCAN is typically 20 to 30% too narrow, by our tests."], "structure": {"cell": {"a": 11.546, "b": 7.736, "c": 7.257}, "sites": [["Y", "8d", 0.1788, 0.0026, 0.0217], ["Hf", "4c", 0.4946, 0.25, 0.0749], ["S", "4c", 0.2069, 0.25, 0.3109], ["S", "4c", 0.3192, 0.25, 0.8326], ["S", "4c", 0.4965, 0.25, 0.4466], ["S", "8d", 0.0933, 0.0357, 0.6602]], "relaxed_in": "r²SCAN", "starting_structure": "a measured one from the Crystallography Open Database"}, "values": {"conductivity_W_per_m_K": 3.3, "conductivity_by_axis_W_per_m_K": {"a": 2.8, "b": 3.8, "c": 3.4}, "isotopically_pure_conductivity_W_per_m_K": 3.4, "conductivity_in_100_nm_grains_W_per_m_K": 2.3, "conductivity_by_axis_within_one_100_nm_grain_W_per_m_K": {"a": 1.8, "b": 2.6, "c": 2.4}, "frequency_below_which_heat_is_carried_in_100_nm_grains_cm-1": {"50%": 61, "90%": 158}, "percent_of_heat_by_the_lowest_three_branches_in_100_nm_grains": 59, "lattice_thermal_diffusivity_mm2_per_s": 1.8, "isochoric_heat_capacity_MJ_per_m3_K": 1.87, "heat_carriers": {"median_free_path_nm": 38, "median_speed_km_per_s": 2.8, "median_lifetime_ps": 13, "percent_of_heat_capacity_that_carries_half_the_heat": 0.64}, "frequency_below_which_heat_is_carried_cm-1": {"50%": 46, "90%": 128}, "percent_of_heat_by_frequency_cm-1": {"0 to 20": 6, "20 to 40": 31, "40 to 60": 27, "60 to 80": 16, "80 to 100": 4, "100 to 120": 4, "120 to 140": 3, "140 to 160": 2, "160 to 180": 1, "180 to 200": 1, "over 200": 4}, "percent_of_heat_by_branch": {"1": 24, "2": 23, "3": 25, "4": 4, "5": 4, "6": 1, "7 to 96": 19}, "modes_that_carry_the_most_heat": [{"branch": 3, "at": "q = (0, 1/7, 0)", "equivalent_wavevectors": 2, "frequency_cm-1": 35, "speed_km_per_s": 5.5, "lifetime_ps": 50, "percent_of_heat": 4.7}, {"branch": 3, "at": "q = (1/5, 0, 0)", "equivalent_wavevectors": 2, "frequency_cm-1": 29, "speed_km_per_s": 4.8, "lifetime_ps": 50, "percent_of_heat": 3.3}, {"branch": 3, "at": "q = (1/5, 0, 1/7)", "equivalent_wavevectors": 4, "frequency_cm-1": 45, "speed_km_per_s": 4.8, "lifetime_ps": 21, "percent_of_heat": 2.6}, {"branch": 3, "at": "q = (1/5, 1/7, 0)", "equivalent_wavevectors": 4, "frequency_cm-1": 46, "speed_km_per_s": 5.1, "lifetime_ps": 18, "percent_of_heat": 2.4}, {"branch": 3, "at": "q = (0, 0, 1/7)", "equivalent_wavevectors": 2, "frequency_cm-1": 35, "speed_km_per_s": 5.2, "lifetime_ps": 26, "percent_of_heat": 2.4}, {"branch": 2, "at": "q = (1/5, 0, 0)", "equivalent_wavevectors": 2, "frequency_cm-1": 18, "speed_km_per_s": 3.1, "lifetime_ps": 81, "percent_of_heat": 2.3}, {"branch": 2, "at": "q = (1/5, 1/7, 1/7)", "equivalent_wavevectors": 8, "frequency_cm-1": 33, "speed_km_per_s": 3.0, "lifetime_ps": 26, "percent_of_heat": 2.2}, {"branch": 3, "at": "q = (1/5, 1/7, 1/7)", "equivalent_wavevectors": 8, "frequency_cm-1": 56, "speed_km_per_s": 4.4, "lifetime_ps": 11, "percent_of_heat": 2.1}], "heat_capacity_weighted_anharmonic_linewidth_percent_of_frequency": 1.7, "cubic_forces_at_classical_thermal_displacements_percent_of_harmonic": 15, "four_phonon_percent_of_heat_carrying_phonons_scattering": 3, "tunnelling_percent_of_conductivity": 9}, "ground_state": {"method": "r²SCAN", "program": "dft", "energy_above_hull_meV_per_atom": 12, "magnetic_order": "none"}, "notes_on_the_results": {"notes": ["The conductivity would be 3% higher without four-phonon scattering, and unchanged in the relaxation-time approximation.", "Our own correction for the longest sound waves, which phono3py's mesh samples poorly, gives 15% of the conductivity.", "The grains' walls are taken to scatter every phonon. The conductivity in grains includes 0.30 W/(m K) of tunnelling, which was calculated again with the walls' scattering added to the modes' widths. The values by axis within one grain include tunnelling.", "Tunnelling isn't calculated again for the mean values without four-phonon scattering and with one isotope of each element, but is held at 0.30 W/(m K).", "By the fitted force constants, the lowest optical mode at Γ is 69 cm⁻¹, moving the atoms mostly along b, with 78% of its kinetic energy on Hf and 17% on S (13% on S4); and the lowest mode of the waves that double the cell, at q = (1/2, 0, 0), is 42 cm⁻¹, moving the atoms mostly along b, with 40% of its kinetic energy on Hf, 33% on Y and 27% on S (11% on S4). A mode can be low because its atoms are heavy, so these shares needn't show which atom is held most loosely.", "A separate calculation of its harmonic spectrum, by frozen waves, found no imaginary mode at its own wavevectors."]}, "run_times": {"this_property": ["Drawing of randomly displaced supercells: 3 s on 4 vCPUs (Intel Xeon).", "r²SCAN single point, 50 runs: from 18 s (96 atoms, 4 k-points) to 1.7 min (160 atoms, 6 k-points) on 16 vCPUs, summing to 37 min.", "r²SCAN DFPT permittivity and Born charges with their ground state (32 atoms, 24 k-points, further k-points of its own for the field's response): 2.1 min on 16 vCPUs (AMD EPYC).", "phono3py and FourPhonon, phonon Boltzmann transport with three-phonon scattering and randomly sampled four-phonon processes, after a fit of force constants to given forces (32 atoms, 245 three-phonon q-points): 7.1 min on 16 vCPUs (AMD EPYC).", "Together these used 12 vCPU-hours."]}}